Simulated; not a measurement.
{"formula": "GeAsSe", "space_group": "Pnna", "property": "a dopant's or impurity's charge states, levels and formation energy", "of": {"defect": "N on Se's site"}, "series": ["Guests on Se's site in GeAsSe (Pnna)", "N on Se's site in different crystals"], "results": {"r²SCAN+rVV10": {"method": {"name": "r²SCAN+rVV10 supercell at one k-point, searched from several starting structures in PBEsol, corrected for its size, and set against HSE06's band edges, with the energies of the states that are stable or nearly so from a larger supercell of 96 atoms", "program": "VASP 6.6.1 for the supercells and the alignment of the band edges, and our DFT code for the host's permittivities, gap in HSE06 and competing phases, with our own scripts for the search, the relaxations and the size correction", "known_error": "As it's run here, 23 levels of single acceptors were 0.20 eV from measured ones on average, or 48% of their mean depth, and mostly too deep. It gave no value for 1 more, which may be the harder ones. The tests of the method as it's run here weren't blind: the calculation, and our rules for which values count, were refined after results on those cases had been seen, though nothing was fitted to them. With earlier builds and no larger supercell, a blind test missed our pass mark on 15 acceptors, whose depths were 0.20 eV from measured ones on average (75% of the mean depth), and mostly too large. Formation energies were checked only for 8 interstitial 3d metals in Si, and were 0.43 eV (16%) from measured ones on average, and mostly too low.", "formation_energies": "They are VASP's, all raised by 0.07 eV, which is our DFT code's difference from it on single points at a charge of −1, each with its own elements. That is because VASP's PAW files here are lighter."}, "values": {"host_band_gap_in_HSE06_eV": 2.27, "stable_charges": [1, 0, -1], "transition_levels": [{"charges": "+1/0", "above_valence_band_eV": 0.39, "below_conduction_band_eV": 1.88}, {"charges": "0/-1", "above_valence_band_eV": 0.77, "below_conduction_band_eV": 1.5}], "formation_energy_with_fermi_level_at_valence_band_top_eV": {"+1": 2.65, "0": 3.04, "-1": 3.81}, "formation_energy_with_fermi_level_in_mid_gap_eV": 2.67, "growth_for_these_energies": {"favours_the_defect": "most", "chemical_potentials_from_elements_at_0_K_eV": {"N": -1.03, "Se": -0.5}, "in_equilibrium_with": ["N₂ gas at 1000 K and 1 bar", "solid GeAs from the Materials Project"]}, "unpaired_electrons": {"+1": 0, "0": 1, "-1": 0}}, "bader_charges": {"method": "Bader's partition of r²SCAN+rVV10's density in our DFT code, on VASP's structures and spins, in units of e. They are usually much smaller than formal charges.", "by_the_cell's_charge": {"+1": {"guest": -1.22, "atom_that_it_replaces": -0.55, "nearest_neighbours": [{"element": "Ge", "count": 2, "mean_charge": 0.91, "in_the_perfect_crystal": 0.71}, {"element": "Se", "count": 1, "mean_charge": 0.02, "in_the_perfect_crystal": -0.56}]}, "0": {"guest": -1.14, "atom_that_it_replaces": -0.55, "nearest_neighbours": [{"element": "Ge", "count": 2, "mean_charge": 0.98, "in_the_perfect_crystal": 0.71}]}, "−1": {"guest": -1.39, "atom_that_it_replaces": -0.55, "nearest_neighbours": [{"element": "Ge", "count": 2, "mean_charge": 1.03, "in_the_perfect_crystal": 0.71}]}}}, "second_code": {"method": "Our DFT code repeated the stable states in r²SCAN+rVV10 as single points on VASP's structures and spins, with its own PAW files and its own energies of the elements. It then searched each for a lower electronic state, with the spin free and the atoms held. The structures, the band edges, any change in a larger supercell and any hydrogen-like estimate are taken from the first calculation, so those aren't checked.", "levels_above_valence_band": {"(+1/0)": {"VASP_eV": 0.39, "dft_eV": 0.37, "difference_as_percent_of_the_gap": -0.7}, "(0/−1)": {"VASP_eV": 0.77, "dft_eV": 0.76, "difference_as_percent_of_the_gap": -0.5}}, "formation_energy_from_the_elements_in_mid_gap": {"VASP_eV": 2.07, "dft_eV": 2.14, "difference_as_percent": 3.5}, "search_by_charge": {"+1": "It found no state more than 0.05 eV lower.", "0": "It found no state more than 0.05 eV lower.", "−1": "It found no state more than 0.05 eV lower."}}, "g0w0": {"method": "Our DFT code ran G₀W₀ from r²SCAN, without spin–orbit coupling, on the host's own cell, with a k-mesh of 3×2×2, and on the defect's closed shells, with the supercell's 48 sites and one k-point. A closed shell's quasiparticle gives the level with the atoms held, and our own code corrects that for the cell's size, taking its charge as a point. VASP's energy of the relaxation that follows is added where an electron leaves, and subtracted where one arrives. A level that takes several electrons at once is the mean of its steps. These levels weren't converged in the cell's size or checked against measurements, and a d or f level can depend strongly on the functional from which G₀W₀ starts.", "host's_gap_eV": 2.42, "levels": {"(+1/0)": {"r²SCAN+rVV10's_level_as_percent_of_HSE06's_gap": 17, "G₀W₀'s_level_above_its_valence_band_eV": 0.56, "as_percent_of_its_gap": 23, "steps": [{"from_charge": 1, "to_charge": 0, "G₀W₀'s_level_with_the_atoms_held_eV": 2.07, "r²SCAN+rVV10's_relaxation_energy_eV": 1.49, "change_in_a_larger_supercell_eV": -0.02}]}, "(0/−1)": {"r²SCAN+rVV10's_level_as_percent_of_HSE06's_gap": 34, "G₀W₀'s_level_above_its_valence_band_eV": 0.88, "as_percent_of_its_gap": 36, "steps": [{"from_charge": -1, "to_charge": 0, "G₀W₀'s_level_with_the_atoms_held_eV": 0.64, "r²SCAN+rVV10's_relaxation_energy_eV": 0.22, "change_in_a_larger_supercell_eV": 0.02}]}}}}, "HSE06": {"method": {"name": "HSE06 supercell at one k-point, with the atoms relaxed from where r²SCAN+rVV10 left them after a search in PBEsol, and corrected for its size, with r²SCAN+rVV10's changes of energy in a larger supercell of 96 atoms", "program": "Our DFT code, after the semilocal runs in VASP 6.6.1, with our own scripts for the search, the relaxations and the size correction", "known_error": "As it's run here, 22 levels of single acceptors were 0.12 eV from measured ones on average, or 29% of their mean depth. It gave no value for 2 more, which may be the harder ones. The tests of the method as it's run here weren't blind: the calculation, and our rules for which values count, were refined after results on those cases had been seen, though nothing was fitted to them."}, "values": {"host_band_gap_eV": 2.29, "stable_charges": [1, 0, -1], "transition_levels": [{"charges": "+1/0", "above_valence_band_eV": 0.55, "below_conduction_band_eV": 1.74}, {"charges": "0/-1", "above_valence_band_eV": 0.79, "below_conduction_band_eV": 1.5}], "capture_of_a_carrier": {"charge_before": 0, "captures": "electron", "zero_phonon_line_eV": 1.5, "relaxation_energy_eV": 0.38, "mean_phonon_energy_meV": 35, "huang_rhys_factor": 10.7, "classical_barrier_to_nonradiative_capture_eV": 0.84, "emission_peak_if_radiative_eV": 1.12, "emission_width_at_300_K_eV": 0.35}}}, "DD-RSH-CAM": {"method": {"name": "DD-RSH-CAM supercell at one k-point, with the atoms relaxed from where r²SCAN+rVV10 left them after a search in PBEsol, and corrected for its size, with r²SCAN+rVV10's changes of energy in a larger supercell of 96 atoms", "program": "Our DFT code, after the semilocal runs in VASP 6.6.1, with our own scripts for the search, the relaxations and the size correction", "known_error": "As it's run here, 20 levels of single acceptors were 0.53 eV from measured ones on average, or 122% of their mean depth, and mostly too deep. We count that as a miss. It gave no value for 4 more, which may be the harder ones. The tests of the method as it's run here weren't blind: the calculation, and our rules for which values count, were refined after results on those cases had been seen, though nothing was fitted to them."}, "values": {"host_band_gap_eV": 2.46, "stable_charges": [1, 0, -1], "transition_levels": [{"charges": "+1/0", "above_valence_band_eV": 0.5, "below_conduction_band_eV": 1.96}, {"charges": "0/-1", "above_valence_band_eV": 0.98, "below_conduction_band_eV": 1.48}], "capture_of_a_carrier": {"charge_before": 0, "captures": "electron", "zero_phonon_line_eV": 1.48, "relaxation_energy_eV": 0.42, "mean_phonon_energy_meV": 36, "huang_rhys_factor": 11.4, "classical_barrier_to_nonradiative_capture_eV": 0.67, "emission_peak_if_radiative_eV": 1.06, "emission_width_at_300_K_eV": 0.37}}}}, "formation_energy_from_the_elements_in_mid_gap": {"about": "The guest comes from its element at 0 K, and any atom that it replaces returns to its own, so no compound limits their chemical potentials. The Fermi level is in the middle of HSE06's gap, and each method has its own lowest charge there. The elements have r²SCAN's structures and magnetic orders in each method, but for weak moments and moves worth under 0.05 eV, and any change that r²SCAN found in a larger supercell is added in each. Unless it's noted otherwise, the r²SCAN and rev-vdW-DF2 values are VASP's, shifted by our DFT code's difference from it on single points in r²SCAN. The HSE06 value comes from the same code and supercells as its levels, with no dispersion forces. The rev-vdW-DF2 value comes from single points in VASP on r²SCAN's structures and spins, at each charge within 0.5 eV of the lowest in r²SCAN. HSE06's and rev-vdW-DF2's formation energies haven't been checked against measurements.", "r²SCAN+rVV10": {"program": "VASP, shifted towards our DFT code", "charge": -1, "energy_eV": 2.14}, "HSE06": {"program": "our DFT code", "charge": -1, "energy_eV": 2.36, "by_charge_with_fermi_level_at_valence_band_top_eV": {"+1": 2.16, "0": 2.71, "−1": 3.5}}, "rev-vdW-DF2": {"program": "VASP, shifted towards our DFT code", "charge": -1, "energy_eV": 2.06}, "agreement": {"on_the_sign": "they agree", "spread_eV": 0.3, "spread_as_percent_of_the_mean_size": 14}}, "explaining_quantities": {"about": "These are for the first supercell, and the charges that came out stable, except those whose energy is only an estimate. Each functional relaxes from the last one's structure, and stops once it's predicted to gain under 8 meV more (16 in r²SCAN, after its first step), so distances may be a few hundredths of an Å off its own minimum, or still the last one's. One k-point can split bonds that should be equal, by as much as 6% for a soft centre in a narrow gap, and so a splitting of that size doesn't show a real distortion. A guest's move off its site may be false too. Orbitals are Kohn–Sham ones at the supercell's one k-point, which misses the band edges, and count from that functional's own valence-band top with no correction for the cell's charge, so they aren't transition levels. The nearest atoms needn't all be bonded.", "host_band_edges_on_r²SCAN+rVV10's_structure_with_the_mean_potentials_aligned": {"r²SCAN+rVV10": {"valence_band_top_eV": 0.0, "conduction_band_bottom_eV": 1.8}, "HSE06": {"valence_band_top_eV": -0.23, "conduction_band_bottom_eV": 2.04}}, "host_static_permittivity_in_r²SCAN_principal_values": [7.4, 12.0, 12.9], "r²SCAN+rVV10": {"moments_and_shares": "within VASP's atomic spheres", "nearest_atoms_of_the_replaced_atom_Å": {"Ge": [2.36, 2.39]}, "by_charge": {"+1": {"nearest_atoms_Å": {"Ge": [1.92, 1.93], "Se": [1.97]}, "guest_off_its_site_Å": 1.37, "largest_move_of_a_host_atom_Å": 0.67, "the_cell's_moment_μB": 0, "highest_filled_orbital": {"eV": -0.1, "percent_on_the_guest": 0}, "lowest_empty_orbital": {"eV": 1.7, "percent_on_the_guest": 8}}, "0": {"nearest_atoms_Å": {"Ge": [1.84, 1.87]}, "guest_off_its_site_Å": 0.66, "largest_move_of_a_host_atom_Å": 0.22, "the_cell's_moment_μB": 1, "moment_on_the_guest_μB": 0.47, "highest_filled_orbital": {"eV": -0.08, "percent_on_the_guest": 0}, "lowest_empty_orbital": {"eV": 0.59, "percent_on_the_guest": 48}}, "-1": {"nearest_atoms_Å": {"Ge": [1.81, 1.82]}, "guest_off_its_site_Å": 0.5, "largest_move_of_a_host_atom_Å": 0.31, "the_cell's_moment_μB": 0, "highest_filled_orbital": {"eV": 0.3, "percent_on_the_guest": 39}, "lowest_empty_orbital": {"eV": 2.02, "percent_on_the_guest": 0}}}}, "HSE06": {"moments_and_shares": "Hirshfeld's and Voronoi's, in our DFT code", "nearest_atoms_of_the_replaced_atom_Å": {"Ge": [2.36, 2.38]}, "by_charge": {"+1": {"nearest_atoms_Å": {"Ge": [1.91, 1.92], "Se": [1.94]}, "guest_off_its_site_Å": 1.37, "largest_move_of_a_host_atom_Å": 0.66, "the_cell's_moment_μB": 0, "highest_filled_orbital": {"eV": -0.14, "percent_on_the_guest": 1}, "lowest_empty_orbital": {"eV": 2.21, "percent_on_the_guest": 5}}, "0": {"nearest_atoms_Å": {"Ge": [1.84, 1.86]}, "guest_off_its_site_Å": 0.68, "largest_move_of_a_host_atom_Å": 0.2, "the_cell's_moment_μB": 1, "moment_on_the_guest_μB": 0.67, "highest_filled_orbital": {"eV": -0.12, "percent_on_the_guest": 1}, "lowest_empty_orbital": {"eV": 1.22, "percent_on_the_guest": 53}}, "-1": {"nearest_atoms_Å": {"Ge": [1.8, 1.81]}, "guest_off_its_site_Å": 0.5, "largest_move_of_a_host_atom_Å": 0.31, "the_cell's_moment_μB": 0, "highest_filled_orbital": {"eV": 0.23, "percent_on_the_guest": 32}, "lowest_empty_orbital": {"eV": 2.53, "percent_on_the_guest": 0}}}}, "DD-RSH-CAM": {"moments_and_shares": "Hirshfeld's and Voronoi's, in our DFT code", "nearest_atoms_of_the_replaced_atom_Å": {"Ge": [2.36, 2.38]}, "by_charge": {"+1": {"nearest_atoms_Å": {"Ge": [1.9, 1.92], "Se": [1.94]}, "guest_off_its_site_Å": 1.37, "largest_move_of_a_host_atom_Å": 0.67, "the_cell's_moment_μB": 0, "highest_filled_orbital": {"eV": -0.15, "percent_on_the_guest": 1}, "lowest_empty_orbital": {"eV": 2.37, "percent_on_the_guest": 4}}, "0": {"nearest_atoms_Å": {"Ge": [1.84, 1.86]}, "guest_off_its_site_Å": 0.69, "largest_move_of_a_host_atom_Å": 0.2, "the_cell's_moment_μB": 1, "moment_on_the_guest_μB": 0.73, "highest_filled_orbital": {"eV": -0.13, "percent_on_the_guest": 1}, "lowest_empty_orbital": {"eV": 1.65, "percent_on_the_guest": 52}}, "-1": {"nearest_atoms_Å": {"Ge": [1.8, 1.8]}, "guest_off_its_site_Å": 0.5, "largest_move_of_a_host_atom_Å": 0.32, "the_cell's_moment_μB": 0, "highest_filled_orbital": {"eV": 0.17, "percent_on_the_guest": 27}, "lowest_empty_orbital": {"eV": 2.69, "percent_on_the_guest": 0}}}}}, "structure": {"host": {"relaxed_in": "r²SCAN+rVV10", "relaxed_by": "our DFT code", "cell": {"a": 5.086, "b": 10.189, "c": 11.909}, "sites": [["Ge", "4c", 0.25, 0, 0.2344], ["Ge", "4d", 0.7054, 0.25, 0.25], ["As", "8e", 0.0785, 0.5855, 0.8689], ["Se", "8e", 0.0714, 0.6565, 0.3899]], "starting_structure": "a measured one from the Crystallography Open Database"}, "defect_in_r²SCAN+rVV10": {"supercell_vectors_Å": [[10.172, 0.0, 0.0], [0.0, 10.189, 0.0], [0.0, 0.0, 11.909]], "the_16_nearest_atoms_from_the_guest_by_charge_Å": {"+1": [["Ge", -1.86, 0.41, -0.28], ["Ge", 0.7, -1.72, -0.51], ["Se", 0.11, 1.17, -1.58], ["Ge", 0.78, 3.11, -0.27], ["As", 2.57, -1.09, -1.97], ["As", 2.5, 2.2, 1.21], ["As", -2.77, -1.2, -1.89], ["As", -0.97, -2.87, -1.89], ["Ge", 3.54, 0.58, -0.38], ["Se", 1.46, -3.16, 1.25], ["As", -2.73, 2.23, 1.19], ["As", -0.98, 4.0, 1.19], ["Se", 2.29, -0.36, 3.91], ["As", -0.14, 2.29, 4.15], ["Se", -2.73, -0.38, 3.9], ["Ge", -4.41, -2.06, -0.21]], "0": [["Ge", 0.69, -1.5, -0.81], ["Ge", -1.37, 0.8, -0.98], ["Se", -0.01, 1.87, -2.66], ["As", 2.44, -0.74, -2.42], ["Se", 1.67, -3.05, 0.71], ["As", -2.57, 2.49, 0.44], ["As", 2.46, 2.6, 0.43], ["As", -0.87, -2.53, -2.43], ["As", -2.58, -0.78, -2.45], ["Ge", 0.8, 3.51, -1.16], ["Ge", 3.55, 0.95, -1.02], ["Se", 2.34, -0.01, 3.21], ["Se", -2.64, 0.01, 3.26], ["As", -0.08, 2.66, 3.5], ["As", -0.9, 4.32, 0.44], ["Ge", -4.28, -1.58, -0.85]], "-1": [["Ge", 0.74, -1.4, -0.88], ["Ge", -1.25, 0.79, -1.06], ["Se", -0.13, 1.98, -2.88], ["As", -2.5, 2.51, 0.29], ["Se", 1.73, -3.05, 0.56], ["As", 2.45, 2.57, 0.23], ["As", -0.8, -2.49, -2.53], ["As", 2.51, -0.77, -2.57], ["As", -2.51, -0.75, -2.58], ["Ge", 0.82, 3.5, -1.37], ["Se", 2.38, -0.01, 3.06], ["Ge", 3.59, 0.94, -1.2], ["Se", -2.59, 0.02, 3.09], ["As", -0.03, 2.67, 3.34], ["As", -0.83, 4.34, 0.28], ["Se", -0.81, -3.16, 3.13]]}}}, "notes": {"on all the methods": ["Charges from +1 to −1 were calculated, in a supercell of 48 atoms whose images lie 10.2 Å apart. There, at one mean-value k-point, away from Γ, VASP relaxed 38 defect structures with PBEsol, and then, with r²SCAN+rVV10, the best at each charge that the defect held. A relaxation stops, often at its first step in the second functional, once it is predicted to gain under 4 meV more in the first or 8 meV in the second (16 after its first step), and that gain is counted. One that runs out of steps may have up to 50 meV left. The size correction (after Kumagai and Oba) uses a static permittivity of 7.4 to 12.9 by axis. Of the structures in PBEsol, 20 began from random distortions, at charges of +1, 0 and −1, and one of these came to no usable end. Where PBEsol left other forms near the best there, the lowest few were relaxed in r²SCAN+rVV10 too. Last, three in PBEsol began from the best structure of a nearby charge. That stage found no clearly lower state that is counted.", "At a charge of +1 at least one starting structure didn't settle, or moved atoms too far out for this cell, and is left out.", "Only the nearest neighbours are listed, so longer bonds may be left out.", "Every value leaves out spin–orbit coupling, which in r²SCAN+rVV10 narrows the host's gap by 0.02 eV (1%).", "The host was relaxed with its symmetry kept. On a coarser k-mesh that both codes took, VASP's gap with the supercell's PAW files differs from our DFT code's in HSE06 by −0.019 eV (−0.8%), and in DD-RSH-CAM by −0.036 eV (−1.5%).", "DD-RSH-CAM's share of exact exchange comes from the electronic permittivity in r²SCAN, and wasn't made self-consistent. Fitted to the screening in the random-phase approximation on r²SCAN's bands, its inverse range is 1.19 Å⁻¹.", "The search can still miss a lower structure. In 91 settled defects of a random sample, twelve further random starting structures at each charge that they held lowered the least energy at some Fermi level by over 0.1 eV in 11, in r²SCAN's first supercell. The median of those falls was 0.4 eV (17% of the gap), and the largest 1.9 eV. Counting unstable charges too, 27 of 424 states fell by over 0.1 eV. This record's values include no such further random structures.", "To scale any error here, 0.1 eV is 4.4% of this crystal's gap in HSE06. The tests and other runs of ours that the methods' notes cite mostly used earlier builds of the programs."], "on r²SCAN+rVV10": ["Aligned by the mean electrostatic potential, HSE06's valence-band top lies 0.23 eV below r²SCAN+rVV10's, and its conduction-band bottom 0.24 eV above r²SCAN+rVV10's, whose gap is 1.80 eV with the supercell's settings. Unless it is said below, a deep level stays put while those edges move, so its depth changes by that edge's shift.", "With r²SCAN+rVV10, VASP also relaxed the states that are stable or nearly so in a larger supercell, of 96 atoms whose images lie 14.4 Å apart, and corrected them likewise. That changed their energies by −0.05 eV at +1, −0.07 eV at 0 and −0.04 eV at −1. The results include those changes, while the structures and the relaxation that follows a capture are the first cell's. Any other charge takes the change of the nearest one that was repeated. Counting from the valence-band top, the first cell alone gave (+1/0) at 0.41 eV; (0/−1) at 0.75 eV.", "At a charge of −1, it has 2 Ge at 1.82 Å, where Se had 2 Ge at 2.37 Å, and lies 0.5 Å off the site. At a charge of 0, with one unpaired electron and 61% of the atoms' spin on one N, it has 2 Ge at 1.84 to 1.87 Å, where Se had 2 Ge at 2.37 Å, and lies 0.7 Å off the site. At a charge of +1, it has 2 Ge at 1.93 Å and 1 Se at 1.97 Å, where Se had 2 Ge at 2.37 Å, and lies 1.4 Å off the site.", "At a charge of 0 the defect can capture an electron from the conduction-band bottom, which frees 1.50 eV. Of that relaxation, 0.05 eV is the correction for the cell's size, mostly for the ions' polarisation beyond it. The motion and its forces are only those within the cell. By the forces that set off that motion, the phonons' mean energy is 30 meV, and so the Huang–Rhys factor is 9.4. That makes the band 0.22 eV wide at half its height in the cold, and 0.30 eV at 300 K. The two states' parabolas cross 1.3 eV up, which is the classical barrier to capture without light. Any error in HSE06's gap passes into these energies. Stiff modes rule the phonons' mean energy, so the Huang–Rhys factor is a lower bound. In our tests of an earlier version of this method in GaN, emission peaks were 0.15 to 0.9 eV too low, or 4 to 26% of its gap.", "N₂ is taken as no richer than at 1000 K and 1 bar, and all else is at 0 K.", "The chemical potentials rest on energies at 0 K in r²SCAN+rVV10, by our DFT code, of the elements, the host and any competing phases, each relaxed within its symmetry and searched for lower magnetic states in small cells. Those phases were picked from lists of known and predicted crystals by earlier calculations and learned potentials' estimates, so one may have been missed. Unmeasured cells that seem to be only the host with a little of the guest weren't counted."], "on HSE06": ["Our DFT code then relaxed the perfect cell and three of the defect's structures in HSE06, on the same lattice but without dispersion forces. The perfect cell's atoms moved by up to 0.03 Å, which gained 0.04 eV, and the defect's structures were given the same moves beforehand. The valence-band top and the gap of 2.29 eV are HSE06's by our DFT code for the crystal's own cell, whose atoms were relaxed likewise, but on a k-mesh and with its symmetry kept. That widened the gap by 0.02 eV.", "At each structure's end our DFT code searched for a lower electronic state, with the net spin free. The atoms were held in that search, so it can miss a state that is lower only once they have moved. For the states that count it found none more than 0.03 eV lower.", "With r²SCAN+rVV10, VASP also relaxed the states that are stable or nearly so in a larger supercell, of 96 atoms whose images lie 14.4 Å apart, and corrected them likewise. That changed their energies by −0.05 eV at +1, −0.07 eV at 0 and −0.04 eV at −1. HSE06 wasn't run in that cell, and its energies at those charges are given the same changes. Any other charge takes the change of the nearest one that was repeated.", "As the Fermi level rises through the gap, the defect's charge goes from +1 to 0, then −1. (+1/0) lies 0.55 eV above the valence-band top and 1.74 eV below the conduction-band bottom. (0/−1) lies 0.79 eV above the valence-band top and 1.50 eV below the conduction-band bottom.", "Counting from the valence-band top, the study from r²SCAN+rVV10's energies, in HSE06's gap of 2.27 eV on r²SCAN's structure, has (+1/0) at 0.39 eV; (0/−1) at 0.77 eV.", "At a charge of −1, it has 2 Ge at 1.80 Å, where Se had 2 Ge at 2.36 Å, and lies 0.5 Å off the site. At a charge of 0, with one unpaired electron and 66% of the atoms' spin on one N, it has 2 Ge at 1.85 Å, where Se had 2 Ge at 2.36 Å, and lies 0.7 Å off the site. At a charge of +1, it has 2 Ge at 1.92 Å and 1 Se at 1.94 Å, where Se had 2 Ge at 2.36 Å, and lies 1.4 Å off the site.", "The defect's own relaxation in HSE06 gained 0.02 eV at +1, 0.03 eV at 0 and 0.03 eV at −1.", "At a charge of 0 the defect can capture an electron from the conduction-band bottom, which frees 1.50 eV. The atoms then move, by 3.1 amu^½ Å in mass-weighted distance, and give 0.38 eV to phonons, so the emission peaks at 1.12 eV. Of that relaxation, 0.05 eV is the correction for the cell's size, mostly for the ions' polarisation beyond it. The motion and its forces are only those within the cell. By the forces that set off that motion, the phonons' mean energy is 35 meV, and so the Huang–Rhys factor is 11. That makes the band 0.27 eV wide at half its height in the cold, and 0.35 eV at 300 K. The two states' parabolas cross 0.84 eV up, which is the classical barrier to capture without light. Any error in HSE06's gap passes into these energies. Stiff modes rule the phonons' mean energy, so the Huang–Rhys factor is a lower bound. This hybrid's light, as it's calculated here, wasn't checked against measurement."], "on DD-RSH-CAM": ["Our DFT code then relaxed the perfect cell and three of the defect's structures in DD-RSH-CAM, on the same lattice but without dispersion forces. The perfect cell's atoms moved by up to 0.03 Å, which gained 0.03 eV, and the defect's structures were given the same moves beforehand. The valence-band top and the gap of 2.46 eV are DD-RSH-CAM's by our DFT code for the crystal's own cell, whose atoms were relaxed likewise, but on a k-mesh and with its symmetry kept. That widened the gap by 0.01 eV. DD-RSH-CAM's share of exact exchange falls from 100% at short range to 12% at long range, which is the inverse of the crystal's electronic permittivity, and is half way between at 0.4 Å.", "At each structure's end our DFT code searched for a lower electronic state, with the net spin free. The atoms were held in that search, so it can miss a state that is lower only once they have moved. For the states that count it found none more than 0.03 eV lower.", "With r²SCAN+rVV10, VASP also relaxed the states that are stable or nearly so in a larger supercell, of 96 atoms whose images lie 14.4 Å apart, and corrected them likewise. That changed their energies by −0.05 eV at +1, −0.07 eV at 0 and −0.04 eV at −1. DD-RSH-CAM wasn't run in that cell, and its energies at those charges are given the same changes. Any other charge takes the change of the nearest one that was repeated.", "As the Fermi level rises through the gap, the defect's charge goes from +1 to 0, then −1. (+1/0) lies 0.50 eV above the valence-band top and 1.96 eV below the conduction-band bottom. (0/−1) lies 0.98 eV above the valence-band top and 1.48 eV below the conduction-band bottom.", "Counting from the valence-band top, the study from r²SCAN+rVV10's energies, in HSE06's gap of 2.3 eV, has (+1/0) at 0.39 eV; (0/−1) at 0.77 eV. That puts (+1/0) 1.88 eV and (0/−1) 1.50 eV below HSE06's conduction-band bottom.", "At a charge of −1, it has 2 Ge at 1.80 Å, where Se had 2 Ge at 2.36 Å, and lies 0.5 Å off the site. At a charge of 0, with one unpaired electron and 72% of the atoms' spin on one N, it has 2 Ge at 1.85 Å, where Se had 2 Ge at 2.36 Å, and lies 0.7 Å off the site. At a charge of +1, it has 2 Ge at 1.91 Å and 1 Se at 1.94 Å, where Se had 2 Ge at 2.36 Å, and lies 1.4 Å off the site.", "The defect's own relaxation in DD-RSH-CAM gained 0.02 eV at +1, 0.03 eV at 0 and 0.03 eV at −1.", "At a charge of 0 the defect can capture an electron from the conduction-band bottom, which frees 1.48 eV. The atoms then move, by 3.2 amu^½ Å in mass-weighted distance, and give 0.42 eV to phonons, so the emission peaks at 1.06 eV. Of that relaxation, 0.05 eV is the correction for the cell's size, mostly for the ions' polarisation beyond it. The motion and its forces are only those within the cell. By the forces that set off that motion, the phonons' mean energy is 36 meV, and so the Huang–Rhys factor is 11. That makes the band 0.29 eV wide at half its height in the cold, and 0.37 eV at 300 K. The two states' parabolas cross 0.67 eV up, which is the classical barrier to capture without light. Any error in DD-RSH-CAM's gap passes into these energies. Stiff modes rule the phonons' mean energy, so the Huang–Rhys factor is a lower bound. This hybrid's light, as it's calculated here, wasn't checked against measurement."]}, "run_times": ["HSE06 single point, with a search for lower states, in our DFT code, 2 runs (48 atoms): 275 to 540 s each on 8 vCPUs (AMD EPYC, Intel Xeon).", "HSE06 relaxation, with a search for lower states, in our DFT code, 4 runs (48 atoms): 473 to 994 s each on 8 vCPUs (AMD EPYC, Intel Xeon).", "HSE06 band edges of the host in our DFT code, 2 runs (24 atoms): 61 to 111 s each on 16 vCPUs (AMD EPYC, Intel Xeon).", "HSE06 relaxation of the host's own cell in our DFT code (24 atoms): 262 s on 8 vCPUs (Intel Xeon).", "DD-RSH-CAM single point, with a search for lower states, in our DFT code, 2 runs (48 atoms): 204 to 743 s each on 8 vCPUs (AMD EPYC).", "DD-RSH-CAM relaxation, with a search for lower states, in our DFT code, 4 runs (48 atoms): 720 to 1,372 s each on 8 vCPUs (AMD EPYC).", "DD-RSH-CAM band edges of the host in our DFT code, 2 runs (24 atoms): 97 to 173 s each on 16 vCPUs (AMD EPYC).", "DD-RSH-CAM relaxation of the host's own cell in our DFT code (24 atoms): 362 s on 8 vCPUs (Intel Xeon).", "HSE06 single point of a reference in our DFT code, 2 runs (2 to 3 atoms): 8 to 26 s each on 8 vCPUs (AMD EPYC).", "r²SCAN+rVV10 single point, with a search for lower states, in our DFT code, 4 runs (48 atoms): 44 to 171 s each on 8 vCPUs (AMD EPYC, Intel Xeon).", "r²SCAN+rVV10 single point of a reference in our DFT code, 2 runs (2 to 3 atoms): 3 to 6 s each on 8 vCPUs (AMD EPYC, Intel Xeon).", "G₀W₀ of the host in our DFT code (24 atoms): 94 s on 16 vCPUs (AMD EPYC).", "G₀W₀ of a doped supercell in our DFT code, 2 runs (48 atoms): 58 to 159 s each on 16 vCPUs (AMD EPYC, Intel Xeon)."]}